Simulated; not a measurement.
{"material": "amorphous SiO₂/largely crystalline HfO₂ with an oxide layer of 50% Dy and 50% V", "family": "dipole layers between amorphous silica and largely crystalline hafnia", "design": {"dopant": "Dy", "codopant": "V", "share": 50}, "added_cations_1e14_per_cm2": {"Dy": 3.63, "V": 3.63}, "method": "Learned potentials made this structure. NEP89 quenched the two films, and PET-MAD relaxed them, and then, with every mass set to 25 u, melted the middle of the stack at 5000 K, held it at 3200 K for 4.5 ps, cooled it to 1400 K in 9 ps and then to 100 K, and relaxed it. r²SCAN in our DFT code at 500 eV (PAW, Γ point, dipole correction) then relaxed it for up to 12 steps, towards 0.12 eV/Å. Atoms tagged 0 stayed where the potentials put them, and those tagged 2 moved as one body. The undoped stacks' and crystalline oxides' values were calculated beforehand in our DFT code, with the same PAW files. A threshold shift is the vacuum step of a blank, which is the same stack with a layer of HfO₂, less this stack's. The learned potential is poor for open 4f shells, so it melted Y in place of Dy, and only the DFT relaxation tells the two apart. There Dy is trivalent, with its 4f electrons held in the core, so their levels are left out of the gap.", "check_against_measurements": "This method missed its check: for six elements, differences between mean shifts were 0.32 V off, where 0.25 was allowed and predicting no change gives 0.44. That supports a large change's direction, and not its size. The other quantities are unchecked. Measured with Dy alone, in other stacks: about −0.25 V from a 1 nm cap, of which an unknown share reached the interface (Van Elshocht et al., Journal of Vacuum Science and Technology B 27, 209, 2009). No measured shift was compared for V.", "limits": "There is no silicon channel, gate metal or fixed charge, and the layer was put at the interface by hand. The potentials have no explicit long-range electrostatics. PET-MAD's energies favour large dipoles more than r²SCAN's do, so it probably exaggerates differences between layers. The slab's free faces can set its gap. The melt's height is fixed by an assumed volume for each oxide, which the added thickness mostly repeats.", "note": "This is one small glass. Its step scatters from glass to glass by 0.6 to 1.2 V, depending on the layer, so only the mean of many is a prediction. A state's shares are as our DFT code divides it among the atoms, and another division would give other shares.", "caution": "Some of these results are doubtful; see the notes after them.", "zero_of_the_shifts": "The blank only adds HfO₂ to HfO₂, which should shift nothing, yet its vacuum step lies 0.26 ± 0.05 V from that of the stack with no layer, for an unknown cause. So the zero of these shifts is unsure by about that much, and those from the blank were mostly more negative than the measured ones.", "threshold_shift_of_all_cells_V": {"mean": -0.297, "standard_error": 0.083, "cells": 126, "mean_from_the_stack_with_no_layer": -0.037}, "r2SCAN": {"vacuum_step_hafnia_less_silica_eV": -0.932, "slab_gap_eV": 1.851, "highest_filled_state_shares": {"Si": 0.0, "O": 0.96, "Hf": 0.04, "V": 0.0, "Dy": 0.0}, "lowest_empty_state_shares": {"Si": 0.01, "O": 0.27, "Hf": 0.01, "V": 0.71, "Dy": 0.01}, "threshold_shift_V": -0.92, "largest_force_left_eV_per_angstrom": 0.487, "dopants": {"Dy": {"effective_coordination_number": 5.2, "oxygen_bond_angstrom": 2.251, "share_of_its_oxygens_on_Si": 0.48, "share_of_its_oxygens_on_Hf": 0.38}, "V": {"effective_coordination_number": 3.77, "oxygen_bond_angstrom": 1.724, "share_of_its_oxygens_on_Si": 0.29, "share_of_its_oxygens_on_Hf": 0.47}}, "Si_O_Si_bridges": 43, "oxygens_on_one_Si": 10, "O_O_bonds": 0}, "structure_from_the_learned_potentials": {"cell_angstrom": [10.5, 10.5, 30.0], "elements": "Si Si Si O O O O O Si O O O O O O O O O Si O Si O O O Si O O O O O Si O Si O O Si Si O Si Si Si O O O Si O O O Si O O Si O Si Si O O O O O O O O Si O O O Si Si O Si Si Hf O O Hf Hf O Hf O O O O O O Hf O Hf O Hf Hf O O Hf Hf O O O O Hf O O Hf O O O O Hf Hf Hf O Hf O O O O O Hf O O O O O Hf O Hf Hf O Hf O O O Hf O Hf O O O O O Hf O O O O V V O O O O V O O O V O O Dy Dy O O O O O O Dy Dy", "tags": "101000110010010110110100101010110101100011110110011011010001100101011000122122212221121222221212122211121121112211112121112121221111222221211121111111111111111111111111", "positions_angstrom": [[3.984, 6.323, 12.186], [5.356, 6.507, 6.081], [5.693, 1.348, 9.271], [4.18, 5.397, 5.92], [1.628, 4.806, 5.848], [1.114, 8.47, 8.015], [5.169, 1.824, 10.723], [5.606, 3.611, 13.115], [8.049, 5.33, 6.293], [6.78, 2.412, 8.746], [2.19, 0.285, 14.44], [6.089, 2.103, 6.229], [2.906, 4.525, 8.144], [4.262, 1.167, 13.11], [0.042, 10.028, 6.216], [10.371, 4.139, 11.729], [3.723, 5.381, 13.506], [6.75, 5.894, 5.488], [3.028, 5.58, 9.424], [5.31, 7.104, 12.714], [1.043, 8.726, 6.423], [5.615, 8.041, 9.94], [2.514, 9.02, 5.864], [9.442, 9.755, 8.549], [0.204, 1.842, 9.692], [4.476, 9.098, 7.767], [2.603, 7.23, 12.102], [7.927, 3.803, 6.801], [2.787, 9.782, 12.169], [8.487, 1.21, 6.998], [9.019, 3.869, 10.857], [0.266, 0.714, 10.816], [0.017, 8.71, 9.173], [9.23, 2.53, 9.97], [3.513, 2.834, 6.207], [3.535, 10.282, 13.532], [7.123, 3.055, 13.144], [0.571, 7.324, 5.762], [4.574, 1.642, 6.58], [4.758, 7.742, 8.601], [5.499, 1.01, 12.076], [7.843, 3.803, 11.929], [6.45, 10.429, 9.404], [5.572, 9.93, 11.782], [0.358, 5.767, 6.202], [1.359, 2.936, 9.874], [0.805, 8.764, 10.654], [5.62, 6.753, 7.664], [9.351, 6.058, 8.727], [1.648, 5.424, 10.262], [8.778, 5.051, 9.82], [4.083, 9.208, 6.186], [4.109, 5.56, 10.719], [1.364, 4.034, 11.062], [9.804, 0.37, 7.42], [9.637, 7.414, 9.492], [4.896, 7.964, 5.462], [0.142, 5.61, 7.822], [4.504, 1.344, 8.185], [7.948, 9.113, 11.159], [2.299, 3.542, 12.237], [0.369, 1.413, 8.125], [4.37, 0.25, 5.763], [4.485, 4.134, 14.155], [9.456, 5.36, 5.466], [0.636, 8.829, 13.25], [3.315, 7.041, 8.768], [1.739, 8.572, 11.972], [6.476, 9.279, 10.576], [8.207, 6.273, 7.613], [3.06, 4.377, 6.521], [7.349, 2.369, 7.21], [6.248, 7.686, 19.084], [9.798, 5.216, 24.482], [6.302, 8.023, 24.537], [8.042, 10.035, 20.355], [1.052, 9.174, 24.106], [9.8, 10.466, 24.483], [8.049, 3.924, 24.111], [4.357, 9.318, 14.437], [1.05, 7.704, 22.716], [1.048, 5.18, 22.524], [2.799, 5.217, 24.478], [8.456, 3.452, 19.699], [4.56, 1.38, 19.08], [2.8, 1.341, 23.008], [10.378, 10.189, 15.828], [8.052, 9.173, 24.111], [6.297, 2.774, 24.538], [6.299, 1.337, 23.013], [1.05, 3.924, 24.106], [8.048, 2.453, 22.724], [7.921, 8.67, 18.918], [2.801, 6.59, 23.008], [7.986, 5.296, 20.285], [4.558, 10.43, 22.525], [6.296, 6.472, 20.825], [2.801, 8.027, 24.533], [4.555, 5.181, 22.526], [4.55, 3.924, 24.108], [6.127, 9.063, 20.636], [2.796, 6.512, 20.945], [1.078, 10.426, 20.474], [8.051, 7.703, 22.722], [10.293, 8.931, 20.344], [7.442, 0.385, 15.742], [8.049, 5.177, 22.528], [3.163, 6.98, 17.191], [8.914, 1.479, 15.415], [2.696, 2.374, 19.161], [4.553, 7.705, 22.72], [9.798, 1.338, 23.01], [2.793, 1.143, 20.877], [1.058, 1.106, 18.816], [4.942, 9.09, 18.318], [3.074, 3.872, 20.251], [8.049, 10.428, 22.528], [6.47, 2.321, 19.351], [6.299, 5.214, 24.485], [9.776, 1.059, 20.798], [4.458, 6.332, 18.641], [1.642, 7.245, 18.428], [1.048, 10.43, 22.524], [9.726, 2.165, 18.871], [9.803, 8.026, 24.534], [4.458, 10.17, 20.278], [4.554, 9.174, 24.108], [1.048, 2.453, 22.716], [1.046, 7.297, 20.244], [2.14, 5.451, 16.486], [8.011, 0.943, 18.894], [9.774, 6.266, 20.718], [6.301, 6.588, 23.012], [4.551, 2.455, 22.718], [9.799, 6.589, 23.009], [6.3, 10.464, 24.486], [2.801, 10.467, 24.476], [0.793, 3.612, 18.405], [2.798, 2.776, 24.532], [4.92, 7.329, 15.96], [4.391, 5.278, 20.415], [3.366, 3.238, 17.471], [9.8, 2.776, 24.535], [1.987, 8.416, 15.902], [4.61, 1.168, 16.2], [4.611, 2.799, 16.451], [5.944, 7.239, 14.451], [7.027, 5.994, 14.75], [9.956, 1.262, 13.66], [9.812, 5.256, 16.686], [9.022, 2.601, 17.066], [0.734, 4.424, 16.803], [5.313, 4.335, 15.568], [6.953, 1.464, 12.702], [6.147, 3.023, 17.436], [1.087, 9.46, 14.985], [7.394, 5.927, 18.458], [2.636, 9.14, 20.267], [9.472, 10.241, 12.138], [5.676, 9.732, 16.157], [0.664, 3.237, 15.579], [6.031, 4.004, 20.276], [6.378, 1.022, 20.894], [3.471, 3.047, 14.79], [6.909, 8.548, 14.59], [7.865, 3.112, 14.587], [1.503, 2.389, 13.794], [7.529, 4.635, 16.474]]}, "structure_after_r2SCAN": {"cell_angstrom": [10.5, 10.5, 30.0], "elements": "Si Si Si O O O O O Si O O O O O O O O O Si O Si O O O Si O O O O O Si O Si O O Si Si O Si Si Si O O O Si O O O Si O O Si O Si Si O O O O O O O O Si O O O Si Si O Si Si Hf O O Hf Hf O Hf O O O O O O Hf O Hf O Hf Hf O O Hf Hf O O O O Hf O O Hf O O O O Hf Hf Hf O Hf O O O O O Hf O O O O O Hf O Hf Hf O Hf O O O Hf O Hf O O O O O Hf O O O O V V O O O O V O O O V O O Dy Dy O O O O O O Dy Dy", "tags": "101000110010010110110100101010110101100011110110011011010001100101011000122122212221121222221212122211121121112211112121112121221111222221211121111111111111111111111111", "positions_angstrom": [[3.663, 6.388, 12.237], [5.356, 6.507, 6.081], [5.675, 1.347, 9.274], [4.18, 5.397, 5.92], [1.628, 4.806, 5.848], [1.114, 8.47, 8.015], [4.997, 1.743, 10.683], [5.234, 3.671, 12.88], [8.049, 5.33, 6.293], [6.78, 2.412, 8.746], [1.924, 0.366, 14.369], [6.089, 2.103, 6.229], [2.906, 4.525, 8.144], [4.186, 1.076, 13.147], [0.042, 10.028, 6.216], [10.258, 4.085, 11.752], [3.336, 5.392, 13.495], [6.75, 5.894, 5.488], [2.956, 5.61, 9.42], [4.856, 7.258, 12.878], [1.043, 8.726, 6.423], [5.592, 8.022, 9.944], [2.514, 9.02, 5.864], [9.442, 9.755, 8.549], [0.22, 1.902, 9.676], [4.476, 9.098, 7.767], [2.235, 7.22, 12.106], [7.927, 3.803, 6.801], [2.717, 9.711, 12.267], [8.487, 1.21, 6.998], [8.912, 3.787, 10.839], [0.616, 0.964, 10.902], [0.017, 8.71, 9.173], [9.14, 2.308, 10.142], [3.513, 2.834, 6.207], [3.37, 10.274, 13.663], [6.777, 3.186, 12.932], [0.571, 7.324, 5.762], [4.574, 1.642, 6.58], [4.758, 7.742, 8.601], [5.353, 0.946, 12.048], [7.617, 3.9, 11.759], [6.444, 10.436, 9.414], [5.543, 9.881, 11.776], [0.358, 5.767, 6.202], [1.064, 3.258, 9.617], [0.715, 8.958, 10.623], [5.62, 6.753, 7.664], [9.351, 6.058, 8.727], [1.521, 5.573, 10.2], [8.859, 4.915, 9.719], [4.083, 9.208, 6.186], [3.94, 5.628, 10.784], [1.219, 4.165, 10.95], [9.804, 0.37, 7.42], [9.658, 7.399, 9.513], [4.896, 7.964, 5.462], [0.142, 5.61, 7.822], [4.504, 1.344, 8.185], [7.921, 9.05, 11.088], [2.213, 3.532, 12.002], [0.369, 1.413, 8.125], [4.37, 0.25, 5.763], [4.058, 4.039, 13.936], [9.456, 5.36, 5.466], [0.335, 9.018, 13.111], [3.315, 7.041, 8.768], [1.55, 8.653, 11.995], [6.444, 9.262, 10.566], [8.207, 6.273, 7.613], [3.06, 4.377, 6.521], [7.349, 2.369, 7.21], [4.998, 7.394, 18.624], [8.562, 4.933, 24.221], [5.065, 7.74, 24.276], [6.824, 9.826, 19.982], [-0.185, 8.891, 23.845], [8.564, 10.183, 24.222], [6.812, 3.64, 23.85], [4.129, 9.307, 14.631], [-0.186, 7.421, 22.455], [-0.188, 4.897, 22.263], [1.562, 4.933, 24.216], [7.353, 3.33, 19.442], [3.476, 0.99, 18.849], [1.564, 1.057, 22.746], [10.01, 10.428, 15.659], [6.815, 8.89, 23.85], [5.06, 2.49, 24.277], [5.062, 1.054, 22.752], [-0.187, 3.641, 23.845], [6.811, 2.169, 22.463], [6.372, 8.795, 18.19], [1.564, 6.307, 22.747], [6.785, 5.107, 20.113], [3.322, 10.146, 22.264], [5.072, 6.283, 20.527], [1.564, 7.743, 24.272], [3.319, 4.897, 22.265], [3.314, 3.641, 23.847], [4.981, 8.821, 20.225], [1.559, 6.17, 20.656], [-0.24, 10.212, 20.213], [6.814, 7.42, 22.461], [8.874, 8.777, 19.955], [7.197, 0.443, 15.287], [6.812, 4.894, 22.266], [2.181, 7.061, 17.196], [8.572, 1.685, 15.073], [1.593, 2.041, 18.795], [3.316, 7.421, 22.458], [8.561, 1.055, 22.749], [1.567, 0.823, 20.565], [-0.148, 0.858, 18.547], [3.203, 8.56, 18.372], [2.116, 3.475, 19.902], [6.813, 10.145, 22.267], [5.305, 2.134, 19.228], [5.063, 4.931, 24.224], [8.526, 0.874, 20.548], [3.385, 5.945, 18.388], [0.507, 7.082, 18.2], [-0.188, 10.146, 22.263], [8.615, 2.042, 18.65], [8.566, 7.742, 24.273], [3.177, 9.81, 20.048], [3.317, 8.891, 23.847], [-0.189, 2.17, 22.456], [-0.139, 7.116, 20.013], [1.313, 5.347, 16.37], [6.85, 0.836, 18.558], [8.556, 6.1, 20.533], [5.065, 6.304, 22.75], [3.314, 2.171, 22.457], [8.563, 6.306, 22.748], [5.064, 10.181, 24.226], [1.565, 10.183, 24.215], [-0.098, 3.373, 18.165], [1.561, 2.493, 24.271], [4.535, 7.352, 16.326], [3.231, 5.012, 20.181], [2.358, 2.716, 17.054], [8.564, 2.492, 24.274], [1.434, 8.495, 15.751], [4.297, 1.092, 15.988], [3.857, 2.658, 16.237], [5.398, 7.294, 14.686], [6.324, 5.917, 14.79], [9.632, 1.325, 13.351], [9.072, 5.141, 16.513], [8.127, 2.581, 16.845], [-0.03, 4.281, 16.603], [4.784, 4.101, 15.394], [6.771, 1.581, 12.553], [5.13, 3.079, 17.453], [0.688, 9.65, 14.836], [6.379, 5.832, 18.264], [1.203, 8.805, 20.209], [9.393, 10.443, 11.77], [5.708, 9.856, 16.261], [-0.064, 3.106, 15.278], [4.95, 3.791, 20.205], [5.278, 0.75, 20.668], [2.972, 2.963, 14.506], [6.594, 8.402, 14.857], [7.479, 3.303, 14.372], [1.067, 2.439, 13.462], [6.795, 4.496, 16.432]]}, "notes_on_the_results": {"known_limit": "Where our DFT code holds a lanthanide's 4f shell in the core, it uses pslibrary's PAW files with an added f projector. That projector was set by agreement with VASP, so a repeat in VASP isn't wholly independent. "}, "run_times": ["melt and quench of 2 cells with the learned potential PET-MAD, 64 runs (168 atoms): 2,543 to 5,725 s each on 4 vCPUs (AMD EPYC, Intel Xeon).", "r²SCAN relaxation in our DFT code, 128 runs (168 atoms): 115 to 1,198 s each on 16 vCPUs (AMD EPYC, Intel Xeon).", "HSE06 single point in our DFT code, 4 runs (168 atoms): 693 to 1,513 s each on 16 vCPUs (AMD EPYC, Intel Xeon)."]}